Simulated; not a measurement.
{"formula": "CaNiO3", "space_group": "P6_3/mmc", "property": "relaxed structure and formation energy", "method": {"name": "r²SCAN+U (U = 2.4 eV on Ni)", "program": "dft", "known_error": "On oxides and halides with a U in our tests, it missed measured formation enthalpies by 0.03 eV per atom and volumes by 1% on average. Its competing phases and elements may have used one too. Put on one zero, their energies agreed within 0.13 meV per atom in nine of ten, but about one magnetic run in fifty ended in another state."}, "notes": ["A learned potential took the relaxation's first steps, and DFT finished it. No distortion of lower symmetry was looked for, except any that an order of spins or orbitals brings, so the crystal may be unstable against one.", "The hull is built from a list of measured and predicted phases of these elements, in the same method. Most of those were relaxed by a learned potential and then loosely by DFT, which in a few left the potential's cell as it was.", "The energies of the metals with a U, and of O₂, F₂ and Cl₂, each have a shift that is fitted to measured formation enthalpies.", "The formation energy is relative to fcc Ca, Ni's fitted energy and O₂'s fitted energy.", "In a compound of low-spin Fe, Co or Ni without moments, the gap in r²SCAN+U can be too wide as well as too narrow."], "caution": "Some of these results are doubtful; see the notes after them.", "structure": {"cell": {"a": 5.165, "c": 4.72}, "sites": [["Ca", "2c", "1/3", "2/3", 0.25], ["Ni", "2a", 0, 0, 0], ["O", "6h", 0.8406, 0.6812, 0.25]], "relaxed_in": "r²SCAN+U (U = 2.4 eV on Ni)", "before_relaxation": {"source": "a calculated one from the Alexandria database", "space_group": "P6_3/mmc", "cell": {"a": 5.208, "c": 4.765}, "sites": [["Ca", "2c", "1/3", "2/3", 0.25], ["Ni", "2a", 0, 0, 0], ["O", "6h", 0.8406, 0.6812, 0.25]]}}, "values": {"formation_energy_eV_per_atom": -1.77, "energy_above_hull_meV_per_atom": 82, "band_gap_eV": 1.61, "gap_is_direct": false, "least_direct_gap_eV": 1.91, "density_g_per_cm3": 4.47, "volume_Å3_per_atom": 10.91, "magnetic_order": "none", "dimensions_of_bonding": 3, "is_polar": false, "nearest_neighbours_Å": {"Ni–O": 1.85, "Ca–O": 2.58}, "neighbours": {"Ca": "12 O (6 at 2.58 and 6 at 2.83 Å) [CaO₁₂ anticuboctahedron]", "Ni": "6 O at 1.85 Å [NiO₆ octahedron, angles 84 to 96°]", "O": "2 Ni at 1.85 Å (79° apart) and 4 Ca (2 at 2.58 and 2 at 2.83 Å)"}, "shortest_distances_of_other_pairs_Å": {"Ni–Ni": 2.36, "Ca–Ni": 3.21, "Ca–Ca": 3.8}, "lowest_mixture_of_other_formulas": [{"formula": "CaO2", "space_group": "C2/c", "share_of_atoms": 0.487, "formation_energy_eV_per_atom": -2.259, "structure_is_from": "OQMD"}, {"formula": "Ni7O8", "space_group": "Fm-3m", "share_of_atoms": 0.375, "formation_energy_eV_per_atom": -1.166, "structure_is_from": "our own calculations"}, {"formula": "Ca3Ni2O6", "space_group": "R-3c", "share_of_atoms": 0.138, "formation_energy_eV_per_atom": -2.285, "structure_is_by_analogy": true}], "energy_above_that_mixture_meV_per_atom": 82}, "notes_on_the_results": {"notes": ["In a separate calculation of its elastic constants at 0 K, a strain lowered the structure's energy, so it came out mechanically unstable. These values are for it undistorted.", "Through its 12 O, Ca shares faces with 8 Ca and 6 Ni, and corners with 6 Ca and 6 Ni. Through its 6 O, Ni shares faces with 6 Ca and 2 Ni, and corners with 6 Ca.", "Another structure of this formula, one from our own calculations in space group P6_322, lies 71 meV per atom below the crystal. That structure has a formation energy of −1.841 eV per atom and 12.2 Å³ per atom, and is listed with 10 atoms in its primitive cell. On its own mesh of k-points, that structure's gap is 2.0 eV in r²SCAN+U.", "The relaxed crystal is itself among the listed phases, one built by analogy with a form of BaNiO₃.", "No moments survive from a start with parallel spins.", "Occupations of the d shells' natural orbitals, out of 1 for each spin, with U = 2.4 eV on Ni: Ni, 1.00, 0.99 × 2, 0.54 × 2 in both spins.", "The band gap is indirect, from Γ to a point near k = (0.5, 0, 0.39). The least direct gap lies at Γ. Here k is in the reciprocal axes of the conventional cell."]}, "run_times": {"relaxation_and_ground_state": ["The learned potential PET-OMat, first guess at the structure, which DFT may not use (10 atoms): 9 s on 4 vCPUs (AMD EPYC).", "r²SCAN+U single point, 3 runs (10 atoms): from 8 s (392 k-points) to 12 s (5×5×5 k-mesh, spin-polarised) on 4 vCPUs (AMD EPYC), summing to 30 s.", "r²SCAN+U relaxation (10 atoms, 5×5×5 k-mesh, 5 steps): 10 s on 4 vCPUs (AMD EPYC).", "r²SCAN+U single point with band energies, 2 runs (10 atoms, 392 k-points): 10 s (bands at 20 k-points) and 12 s (bands at 69 k-points) on 4 vCPUs (AMD EPYC).", "Together these used 4.7 vCPU-minutes."]}}